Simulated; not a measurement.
{"molecule": "iPrCp", "what": "The cross section and rate for the ionisation of isopropylcyclopentadienyl radical by electrons, with its polarisability, in the gas", "formula": "C8H11", "smiles": "CC(C)C1=CC=C[CH]1", "about": "Each species is calculated as one molecule in vacuum, in its lowest form found. Molecules are chosen to fill series, and some have never been made.", "method": {"structure": "The lowest form found of the neutral, a doublet, from starts that the learned potential OrbMol-v2 proposed. It was relaxed in ωB97X-D3(BJ), in PySCF.", "cross_section": "The binary-encounter-Bethe (BEB) model of Kim and Rudd (Phys. Rev. A 50, 3954), a formula with no fitted constant, on the binding and kinetic energies of Hartree–Fock orbitals from PySCF 2.15.1. Those are in def2-TZVP. The level with the largest share (74%) of the orbital that ωB97X-D3(BJ)'s ion lacks is moved to ωB97M-V's vertical ionisation energy, as is any that lies above that, and the others keep Hartree–Fock's energies, which are often too deep. The rates depend strongly on those levels, so they're rougher than the peak. It's the total over all the ions that a collision gives, but leaves out excitation followed by autoionisation. Orbitals of like energies are listed together.", "on_G₀W₀'s_levels": "The same sum, on ωB97X-D3(BJ)'s orbitals in that basis, with their binding energies from PySCF's G₀W₀ (density-fitted, by analytic continuation), and with no level moved. Each estimates a band of the photoelectron spectrum, without spin–orbit coupling, though beyond about 20 eV a real band often breaks up into satellites. Levels that DFT puts deeper than 40 eV only keep DFT's energies, and are marked so. A level's make-up is Löwdin's, in the free atoms' orbitals. Each spin has levels of its own, which only roughly stand for the ion's multiplets.", "dipole_and_polarisability": "ωB97M-V without its VV10 term, in PySCF, with all electrons in x2c-TZVPPall and diffuse functions. The polarisability is the electronic part alone, from the dipole in small static fields."}, "checks_against_measurements": ["On 13 measured peak cross sections of main-group molecules (etchants, CO2 and halides of Si, Ga, Ge and Sn), BEB on Hartree–Fock's levels is off by a mean of 1.54 Å² (20.6%), and it misses the limits that were set beforehand (20% in values, 50% in their differences, and 85% of those with the right sign). Its mean signed error is -9.8%, and its largest is 3.71 Å². Its differences between related molecules are 38% off, and 10 of the 11 that are clearly not zero have the right sign. On those 13, BEB on G₀W₀'s levels is off by 22.7%, and misses the limits too. On 7 more (alcohols, oxides of nitrogen and C2H2), which are too few to judge, the two are off by 12.5% and 20.6%, or 16.1% and 19.5% with a rough value for SiMe4.", "The rates, and the cross sections away from the peak, aren't checked.", "On 240 measured photoelectron bands up to 20 eV, of 50 small closed-shell molecules with no metal (matched in order), G₀W₀ is off by a mean of 0.24 eV (1.6%) and at most 1.0 eV, which passes the limit of 3% that was set beforehand. On 58 measured first bands of closed shells, many with heavy atoms, G₀W₀ is off by a mean of 0.15 eV (1.3%) and at most 0.5 eV, which passes the limit of 3% that was set beforehand. Radicals' aren't checked.", "On 16 measured polarisabilities (of hydrides, halides, three metallocenes and OsO4), ωB97M-V is off by a mean of 0.31 Å³ (3.6%), which passes the limit of 6% that was set beforehand, as do its trends. It had no case like this one, so this counts as unchecked."], "doubts": ["Some of these results are doubtful; see the notes after them."], "vertical_ionisation_energy_eV": {"ωB97M-V": 7.85, "PBE0-D3(BJ)": 7.83, "r²SCAN-D4": 7.8, "B2GP-PLYP-D3(BJ)": 7.96, "CCSD(T)": 8.03}, "Hartree–Fock_orbitals_[binding_eV,kinetic_eV,electrons]": [[8.2, 29.8, 1], [8.6, 29.7, 1], [9.0, 33.2, 1, "moved to the ionisation energy"], [12.0, 25.7, 1], [12.7, 35.9, 3], [13.0, 34.3, 2], [13.2, 30.7, 1], [14.0, 31.0, 1], [14.1, 34.5, 3], [14.5, 28.5, 3], [15.0, 33.4, 2], [15.5, 29.2, 2], [15.8, 30.0, 2], [16.8, 26.8, 2], [18.4, 29.3, 2], [19.3, 32.0, 2], [20.0, 35.0, 2], [22.0, 36.1, 2], [24.6, 39.6, 1], [25.2, 35.7, 2], [26.0, 41.3, 3], [29.2, 36.1, 2], [31.5, 38.3, 2], [305.4, 435.9, 16]], "BEB_cross_section_Å²": {"8 eV": 0.0167, "10 eV": 0.607, "12 eV": 1.24, "15 eV": 2.73, "20 eV": 6.56, "30 eV": 12.5, "50 eV": 17.5, "70 eV": 18.6, "100 eV": 18.1, "200 eV": 14.3, "500 eV": 8.35, "1000 eV": 5.05}, "its_peak": {"eV": 74, "Å²": 18.6}, "BEB_rate_coefficient_for_Maxwellian_electrons_m³_per_s": {"kT = 2 eV": {"value": 7.1e-16, "with_the_methods'_highest_and_lowest_ionisation_energies": [6.9e-16, 7.2e-16]}, "kT = 3 eV": {"value": 4.5e-15, "with_the_methods'_highest_and_lowest_ionisation_energies": [4.4e-15, 4.5e-15]}, "kT = 5 eV": {"value": 2.6e-14, "with_the_methods'_highest_and_lowest_ionisation_energies": [2.5e-14, 2.6e-14]}, "kT = 10 eV": {"value": 1.3e-13, "with_the_methods'_highest_and_lowest_ionisation_energies": [1.3e-13, 1.3e-13]}}, "on_G₀W₀'s_levels": {"G₀W₀_levels_[binding_eV,kinetic_eV,electrons,make-up]": [[8.2, 32.5, 2, "98% C 2p"], [8.3, 31.6, 1, "99% C 2p"], [11.7, 30.4, 1, "72% C 2p, 25% H 1s"], [11.9, 35.1, 2, "77% C 2p, 20% H 1s"], [12.0, 38.1, 2, "77% C 2p, 21% H 1s"], [12.2, 32.9, 1, "75% C 2p, 23% H 1s"], [12.5, 29.6, 1, "73% C 2p, 25% H 1s"], [12.9, 35.0, 3, "74% C 2p, 22% H 1s"], [13.1, 32.8, 1, "71% C 2p, 26% H 1s"], [13.2, 29.3, 1, "79% C 2p"], [13.8, 31.5, 4, "66% C 2p, 31% H 1s"], [14.5, 30.4, 3, "70% C 2p, 24% H 1s"], [14.7, 30.7, 1, "67% C 2p, 26% H 1s"], [15.6, 27.6, 2, "70% C 2p, 24% H 1s"], [16.8, 30.4, 2, "65% C 2p, 22% H 1s"], [17.4, 31.5, 2, "55% C 2p, 26% H 1s"], [17.9, 35.6, 2, "52% C 2p, 23% C 2s"], [19.6, 36.9, 2, "38% C 2p, 34% C 2s"], [21.7, 40.6, 1, "51% C 2s, 32% C 2p"], [22.4, 39.8, 5, "52% C 2s, 25% C 2p"], [25.2, 36.9, 2, "60% C 2s, 22% C 2p"], [26.7, 38.8, 2, "70% C 2s, 21% C 2p"], [279.6, 435.5, 16, "99% C 1s", "DFT's"]], "BEB_cross_section_Å²": {"10 eV": 0.571, "12 eV": 1.21, "15 eV": 3.34, "20 eV": 7.86, "30 eV": 14.5, "50 eV": 19.8, "70 eV": 20.8, "100 eV": 20.1, "200 eV": 15.7, "500 eV": 9.14, "1000 eV": 5.52}, "its_peak": {"eV": 72, "Å²": 20.8}, "BEB_rate_coefficient_for_Maxwellian_electrons_m³_per_s": {"kT = 2 eV": 7.6e-16, "kT = 3 eV": 5.1e-15, "kT = 5 eV": 3e-14, "kT = 10 eV": 1.5e-13}, "agreement": "Its first level, at 8.12 eV, is 3% above ωB97M-V's vertical ionisation energy. Its peak is 12% above that on Hartree–Fock's levels, and its rate at kT = 3 eV is 13% above theirs."}, "in_ωB97M-V": {"dipole_moment_D": 0.71, "mean_polarisability_Å³": 14.3}, "atoms_in_ωB97X-D3(BJ)_Å": "C 0.000 0.000 0.000; C 0.568 -1.419 -0.062; C -0.213 -2.371 0.863; C 2.035 -1.480 0.252; C 2.855 -0.467 0.803; C 4.136 -0.991 0.945; C 4.133 -2.382 0.466; C 2.870 -2.673 0.051; H 0.550 0.683 -0.666; H 0.059 0.402 1.024; H -1.059 0.006 -0.301; H 0.451 -1.797 -1.095; H -1.281 -2.380 0.594; H 0.167 -3.402 0.798; H -0.124 -2.044 1.912; H 2.539 0.542 1.068; H 5.007 -0.466 1.344; H 5.000 -3.043 0.450; H 2.516 -3.617 -0.368", "notes_on_the_results": {"doubts": ["In ωB97M-V, iPrCp⁺ at the neutral's structure is a mixture of spins (⟨S²⟩ is 0.64, against 0.00 for a pure singlet), and no energy is corrected for that."]}, "run_times": ["ωB97X-D3(BJ) relaxations of a neutral species, with its vibrations, and its single points in four functionals and with spin–orbit coupling, and its ions at that structure, its Hartree–Fock orbitals and its dipole in small fields, in PySCF (19 atoms): 1,125 s on 8 vCPUs (Intel Xeon).", "ωB97X-D3(BJ) single points of a neutral and its cation, with the neutral's Hartree–Fock orbitals and G0W0 levels, in PySCF (19 atoms): 242 s on 8 vCPUs (Intel Xeon)."]}